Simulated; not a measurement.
{"formula": "ZnSe", "space_group": "R3m", "property": "Raman spectrum", "method": {"name": "harmonic modes at Γ, from force constants, Born charges and Raman tensors by perturbation theory in r²SCAN, with Placzek's formula for a powder's areas at 532 nm and 300 K, off resonance", "program": "The DFT code, with our own scripts for the modes, their symmetries and their areas", "known_error": "In our tests on 40 insulators, half of 110 measured Raman lines were met within 1.4%, and nine in ten within 7%; the line of largest area was the one that is measured strongest in 8 of 10 crystals (whose spectra we took from memory), and no efficiency was set against a measured one."}, "notes": ["Strongest means of largest area. Widths aren't calculated, and a narrow line may stand taller.", "Only a few kinds of bond are examined in naming a mode's motion, so it may also stretch others.", "Stability away from Γ wasn't calculated.", "The remaining notes are on the crystal's structure and ground state.", "The gap in r²SCAN is typically 20 to 30% too narrow, by our tests."], "caution": "Some of these results are doubtful; see the notes after them.", "structure": {"cell": {"a": 4.002, "c": 29.531}, "sites": [["Zn", "3a", 0, 0, 0], ["Zn", "3a", 0, 0, 0.2224], ["Zn", "3a", 0, 0, 0.4446], ["Se", "3a", 0, 0, 0.0833], ["Se", "3a", 0, 0, 0.3054], ["Se", "3a", 0, 0, 0.5279]], "relaxed_in": "r²SCAN", "starting_structure": "a calculated one from the Alexandria database"}, "values": {"lines_allowed_by_symmetry": 10, "strongest_line_cm-1": 202, "strongest_line_percent_of_area": 31, "strongest_line_efficiency_1e-9_per_cm_per_sr": 8.4, "total_efficiency_1e-9_per_cm_per_sr": 27, "lines": [{"frequency_cm-1": 51, "symmetry": "E", "area_percent_of_strongest": 7, "kinetic_energy_and_motion": "Zn 50%, Se 50%"}, {"frequency_cm-1": 51, "symmetry": "E", "area_percent_of_strongest": 16, "kinetic_energy_and_motion": "Zn 50%, Se 50%"}, {"frequency_cm-1": 142, "symmetry": "A1", "area_percent_of_strongest": 24, "kinetic_energy_and_motion": "Zn 53%, Se 47%"}, {"frequency_cm-1": 143, "symmetry": "A1", "area_percent_of_strongest": 1, "kinetic_energy_and_motion": "Zn 53%, Se 47%"}, {"frequency_cm-1": 202, "symmetry": "E", "area_percent_of_strongest": 100, "kinetic_energy_and_motion": "Se 50%, Zn 50%; stretches Zn–Se"}, {"frequency_cm-1": 203, "symmetry": "A1", "area_percent_of_strongest": 52, "kinetic_energy_and_motion": "Zn 55%, Se 45%; stretches Zn–Se"}, {"frequency_cm-1": 204, "symmetry": "E", "area_percent_of_strongest": 22, "kinetic_energy_and_motion": "Zn 51%, Se 49%; stretches Zn–Se"}, {"frequency_cm-1": 205, "symmetry": "E", "area_percent_of_strongest": 59, "kinetic_energy_and_motion": "Zn 53%, Se 47%; stretches Zn–Se"}, {"frequency_cm-1": 227, "symmetry": "A1", "area_percent_of_strongest": 4, "kinetic_energy_and_motion": "Se 53%, Zn 47%; stretches Zn–Se"}, {"frequency_cm-1": 228, "symmetry": "A1", "area_percent_of_strongest": 36, "kinetic_energy_and_motion": "Se 53%, Zn 47%; stretches Zn–Se"}], "optical_modes_by_where_symmetry_allows_them": {"Raman and infrared": "5A1 + 5E"}, "mean_electronic_permittivity": 6.34}, "measured": ["Measured on ZnSe (cubic, F-43m): electronic permittivity 5.9.", "Measured on ZnSe (F-43m): electronic permittivity 5.9.", "Measured on ZnSe (phase not stated): electronic permittivity 5.9 (optical dielectric constant)."], "ground_state": {"method": "r²SCAN", "program": "dft", "energy_above_hull_meV_per_atom": 0, "magnetic_order": "none"}, "notes_on_the_results": {"notes": ["A spectrum might not resolve the strongest and the line at 203.2 cm⁻¹. As one line, they would have an efficiency of 12.7 × 10⁻⁹ per cm and steradian, but only vibrations that symmetry makes equal count as one line here.", "For the three strongest lines, the sites with at least 15% of the kinetic energy are: Se1 (34%) and Zn3 (34%) in the E line at 202 cm⁻¹; Zn1 (39%) and Se2 (35%) in the E line at 205 cm⁻¹; Zn3 (20%), Zn1 (18%), Zn2 (17%) and Se1 (16%) in the A1 line at 203 cm⁻¹. An element's sites are numbered in the structure's order.", "With a least direct gap of only 1.90 eV in r²SCAN, the Raman strengths are rough, and in our test a gap of 1.2 eV gave ZnO the wrong strongest line. They grow fast as a gap narrows, so any error in the gap shows in them, and a laser of 2.33 eV that is near the real gap, or above it, gives other strengths, by resonance.", "Polar modes are given at their transverse frequencies, with only the Raman area that is scattered within about 15 cm⁻¹ of those. Their longitudinal and oblique waves scatter at other frequencies, up to 249 cm⁻¹, and are left out of the lines, the total and the shares."]}, "run_times": {"this_property": ["r²SCAN DFPT Γ-point phonons, permittivity and Born charges with their ground state (6 atoms, 121 k-points, 392-point k-mesh for the density and further k-points of its own for the field's response): 23 s on 16 vCPUs (AMD EPYC).", "r²SCAN DFPT Raman tensors and χ⁽²⁾ with their ground state (6 atoms, 6×6×6 k-mesh, 12×12×12 k-mesh for the density and further k-points of its own for the field's response): 6.5 min on 16 vCPUs (Intel Xeon).", "Together these used 1.8 vCPU-hours."]}}